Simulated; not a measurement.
{"formula": "Y5CoZn4", "space_group": "P4/mmm", "property": "magnetic ground state among collinear orders", "method": {"name": "r²SCAN", "program": "dft", "known_error": "On metals of V to Ni other than oxides and halides in our tests, it told rightly whether a magnet has a net moment or is an antiferromagnet in 82 of 96, made strong magnets' net moments 14% too large on average, and gave moments to 13 of 22 that have no magnetic order. Its competing phases and elements may have used any of our builds. Put on one zero, their energies agreed within 0.13 meV per atom in nine of ten, but about one magnetic run in fifty ended in another state."}, "notes": ["The moments are spins alone, and a site's is that within a sphere whose radius is about 0.4 of its atom's shortest bond.", "A label such as Y3 counts that element's sites, in the structure's order.", "Plain r²SCAN's moments in the antiferromagnetic metals that we tested were about right where the measured ones are large, but 1 to 2 μB too high where those are about 2 μB or less. Plain r²SCAN also gives moments, small or large, to many metals that have no magnetic order."], "caution": "Some of these results are doubtful; see the notes after them.", "structure": {"cell": {"a": 3.526, "c": 17.733}, "sites": [["Y", "1a", 0, 0, 0], ["Y", "2g", 0, 0, 0.2029], ["Y", "2g", 0, 0, 0.4079], ["Co", "1d", 0.5, 0.5, 0.5], ["Zn", "2h", 0.5, 0.5, 0.1015], ["Zn", "2h", 0.5, 0.5, 0.3046]], "relaxed_in": "r²SCAN", "starting_structure": "a calculated one from the Alexandria database"}, "values": {"magnetic_order": "antiferromagnetic", "kind_of_order_is_decided_in_this_method": false, "net_moment_μB_per_formula_unit": 0.0, "site_moments_μB": {"Y3": [0.17, -0.17], "Co": [1.56, -1.56], "Zn2": [0.03, -0.03]}, "list_of_orders": [{"order": "the ground state's order (spins opposed in none of the Co–Co pairs at 3.53 Å and all at 17.73 Å)", "energy_meV_per_magnetic_atom": -0.8}, {"order": "parallel spins", "energy_meV_per_magnetic_atom": 0}, {"order": "spins opposed in none of the Co–Co pairs at 3.53 Å and half at 17.73 Å", "energy_meV_per_magnetic_atom": 1.6}, {"order": "spins opposed in 1/4 of the Co–Co pairs at 3.53 Å and none at 17.73 Å", "energy_meV_per_magnetic_atom": 76}, {"order": "spins opposed in all of the Co–Co pairs at 3.53 Å and none at 17.73 Å", "energy_meV_per_magnetic_atom": 211}]}, "ground_state": {"method": "r²SCAN", "program": "dft", "energy_above_hull_meV_per_atom": 0}, "notes_on_the_results": {"notes": ["By their coarse meshes of k-points, the list's energies can be several meV off.", "The magnetic order is undecided, since the lowest states are too close to rank with confidence. One of them has a net moment of 0.4 μB per formula unit, and the values are for another. Spins are parallel out to 17.63 Å, and opposed in all of the Co–Co pairs at 17.73 Å and in none at 17.98 Å. The spins form alternating (001) layers, 17.7 Å apart.", "This is the lowest state found from ten collinear starts. The list's distances and energies, per Co, are from rougher runs with fewer k-points, on the structure relaxed from parallel spins. With the full k-points, and relaxed only where that promised a gain, this state lies 2.8 meV per Co below parallel spins. Relaxing this order promised next to no gain, so its structure is the one to which the parallel start relaxed. The list leaves out further states, from +122 up."]}}